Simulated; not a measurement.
{"formula": "Na4BaP2", "space_group": "R-3m", "property": "electric field gradients and quadrupole couplings", "method": {"name": "r²SCAN+rVV10", "program": "dft", "known_error": "In our tests on 74 crystals, 83 quadrupole couplings of various elements lay typically 10% from the measured ones, and within 25% four times in five, though small ones can be far off."}, "notes": ["The gradients are for atoms at rest. Vzz is the tensor's principal value of largest size. A coupling is the size of eQVzz/h, for the isotope's tabulated quadrupole moment Q (Stone, IAEA, INDC(NDS)-0833, 2021). A site's number counts its element's sites in the structure's order.", "The remaining notes are on the crystal's structure and ground state.", "The gap in r²SCAN+rVV10 is typically 20 to 30% too narrow, by our tests."], "structure": {"cell": {"a": 4.869, "c": 25.548}, "sites": [["Na", "6c", 0, 0, 0.1384], ["Na", "6c", 0, 0, 0.4193], ["Ba", "3a", 0, 0, 0], ["P", "6c", 0, 0, 0.2528]], "relaxed_in": "r²SCAN+rVV10", "starting_structure": "a calculated one, made by putting other elements into a structure from the Materials Project or the Crystallography Open Database and relaxing it with the learned potential PET-OMat"}, "values": {"sites": {"Na1": {"Vzz_1e21_V_per_m2": -0.8, "asymmetry": 0.0, "Vzz_axis": "along c (towards a neighbouring P)", "isotope": "23Na", "quadrupole_coupling_size_MHz": 2.02, "highest_NQR_line_MHz": 1.01}, "Na2": {"Vzz_1e21_V_per_m2": 2.54, "asymmetry": 0.0, "Vzz_axis": "along c", "isotope": "23Na", "quadrupole_coupling_size_MHz": 6.39, "highest_NQR_line_MHz": 3.19}, "Ba": {"Vzz_1e21_V_per_m2": 1.57, "asymmetry": 0.0, "isotope": "137Ba", "quadrupole_coupling_size_MHz": 8.98, "highest_NQR_line_MHz": 4.49}, "P": {"Vzz_1e21_V_per_m2": 1.07, "asymmetry": 0.0}}}, "ground_state": {"method": "r²SCAN+rVV10", "program": "dft", "energy_above_hull_meV_per_atom": 19, "magnetic_order": "none"}, "run_times": {"this_property": ["r²SCAN+rVV10 single point with electric field gradients (7 atoms, 256 k-points): 10 s on 4 vCPUs (Intel Xeon)."]}}